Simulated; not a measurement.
{"formula": "Sc2RhPtAl4", "space_group": "Amm2", "property": "plasma frequency and Fermi velocity", "method": {"name": "r²SCAN", "program": "The DFT code and BoltzTraP2 26.3.1", "known_error": "In our tests on 28 metals, its plasma frequencies missed the measured ones by 13% in the median and were mostly too high, most of all in the magnets Fe and FeSn, at 1.7 and 2.6 times the measured."}, "notes": ["BoltzTraP2 interpolated the bands from 642 irreducible k-points. The sums over the Fermi surface are at 300 K, without spin–orbit coupling. The plasma frequency is Drude's, unscreened. All electrons are taken to have one mean free path λ, which isn't calculated. Correlations that make electrons heavier are left out."], "values": {"plasma_frequency_eV": 4.14, "rms_fermi_velocity_1e5_m_per_s": 4.53, "resistivity_times_mean_free_path_1e-16_ohm_m2": 14.0, "lowest_plasma_frequency_eV": 3.54, "highest_plasma_frequency_eV": 4.66, "resistivity_times_mean_free_path_along_best_axis_1e-16_ohm_m2": 11.9, "resistivity_times_mean_free_path_along_worst_axis_1e-16_ohm_m2": 16.8}, "structure": {"cell": {"a": 6.887, "b": 4.143, "c": 9.637}, "sites": [["Sc", "2a", 0, 0, 0], ["Sc", "2b", 0.5, 0, 0.141], ["Rh", "2a", 0, 0, 0.2775], ["Pt", "2b", 0.5, 0, 0.8585], ["Al", "4c", 0.1962, 0, 0.7119], ["Al", "4c", 0.2992, 0, 0.4251]], "relaxed_in": "r²SCAN", "starting_structure": "a calculated one from the Open Quantum Materials Database"}, "ground_state": {"method": "r²SCAN", "program": "dft", "energy_above_hull_meV_per_atom": 38, "magnetic_order": "none"}, "notes_on_the_results": {"notes": ["The plasma frequency is 4.66 eV along b, 4.14 along c and 3.54 along a, with a root mean square of 4.14. On their own k-mesh, these sums have 0.55 states per eV and atom at the Fermi level.", "The resistivity times λ is 11.9 × 10⁻¹⁶ Ω m² along b, 14.2 along c and 16.8 along a, with a harmonic mean of 14.0."]}, "run_times": {"this_property": ["r²SCAN single point with band energies (8 atoms, 320 k-points, bands at 108 k-points): 23 s on 4 vCPUs (AMD EPYC).", "r²SCAN single point with band energies, 4 runs (8 atoms, 320 k-points): from 10 s (bands at 264 k-points) to 17 s (bands at 320 k-points) on 16 vCPUs (AMD EPYC), summing to 53 s.", "BoltzTraP2, band interpolation and Boltzmann transport, 3 runs (8 atoms, 5 bands): from 5 s (108 irreducible k-points) to 6 s (642 irreducible k-points) on 4 vCPUs, summing to 17 s.", "Together these used 17 vCPU-minutes."]}}